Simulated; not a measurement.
{"formula": "YTaO4", "space_group": "P2/c", "property": "point defect", "of": {"defect": "W on Ta's site"}, "method": {"name": "r²SCAN supercell at one k-point, searched from several starting structures in PBEsol, relaxed in VASP, given its energies by single points in our DFT code, corrected for its size, and set against HSE06's band edges", "program": "VASP 6.6.1 for the supercells' structures, with our DFT code for their energies, our DFT code for the band edges and the permittivity, and pydefect 0.10.1 for the correction", "known_error": "Twenty donors' levels were 0.15 eV from measured ones on average, but the seven deeper than 0.1 eV were 0.4 off and the worst 1.4; formation energies were 0.5 eV off for Schottky and Frenkel pairs, nearly all in halides, and a like calculation of neutral oxygen vacancies was 0.8 eV off. All those tests but the oxygen vacancies' had VASP's energies for the supercells, and not our DFT code's. The cells weren't relaxed again in our DFT code, which would usually change the energies only slightly. A capture's relaxation and emission peak are more sensitive to that."}, "notes": ["Charges from +1 to −3 were calculated, in a supercell of 72 atoms whose images lie 9.5 Å apart. There, at one mean-value k-point, away from Γ, VASP relaxed 19 defect structures with PBEsol, and then, with r²SCAN, the best at each charge that the defect held. A relaxation stops, often at its first step in the second functional, once it is predicted to gain under 4 meV more in the first or 8 meV in the second, and that gain is counted. One that runs out of steps may have up to 50 meV left. The size correction (after Kumagai and Oba) uses a static permittivity of 13 to 21 by axis.", "The remaining notes are on the crystal's structure and ground state.", "In a wide-gap oxide of Ti, V, Nb, Ta, Mo or W, the gap in r²SCAN is typically 0 to 15% below the measured edge of absorption, by our tests."], "caution": "Some of these results are doubtful; see the notes after them.", "values": {"host_band_gap_eV": 5.67, "stable_charges": [1, 0, -1, -3], "transition_levels": [{"charges": "+1/0", "above_valence_band_eV": 3.96, "below_conduction_band_eV": 1.71}, {"charges": "0/-1", "above_valence_band_eV": 4.8, "below_conduction_band_eV": 0.87}, {"charges": "-1/-3", "above_valence_band_eV": 5.53, "below_conduction_band_eV": 0.15}], "formation_energy_with_fermi_level_at_valence_band_top_eV": {"+1": -3.55, "0": 0.42, "-1": 5.22, "-2": 11.18, "-3": 16.27}, "formation_energy_with_fermi_level_in_mid_gap_eV": -0.71, "growth_for_these_energies": {"favours_the_defect": "most", "chemical_potentials_from_elements_at_0_K_eV": {"W": 0.0, "Ta": -3.28}, "in_equilibrium_with": ["solid WO₂ from the Materials Project", "solid Y₂WO₆ from the Materials Project"]}, "unpaired_electrons": {"+1": 0, "0": 1, "-1": 2, "-3": 0}, "capture_of_a_carrier": {"charge_before": 0, "captures": "hole", "zero_phonon_line_eV": 3.96, "relaxation_energy_eV": null, "mean_phonon_energy_meV": null, "huang_rhys_factor": null, "classical_barrier_to_nonradiative_capture_eV": null, "emission_peak_if_radiative_eV": null, "emission_width_at_300_K_eV": null}}, "structure": {"cell": {"a": 5.115, "b": 5.459, "c": 5.305, "beta": 96.46}, "sites": [["Y", "2e", 0, 0.234, 0.25], ["Ta", "2f", 0.5, 0.6947, 0.25], ["O", "4g", 0.2512, 0.0841, 0.5994], ["O", "4g", 0.2683, 0.4367, 0.9925]], "relaxed_in": "r²SCAN", "starting_structure": "a measured one from the Crystallography Open Database"}, "ground_state": {"method": "r²SCAN", "program": "our DFT code", "energy_above_hull_meV_per_atom": 0, "magnetic_order": "none"}, "notes_on_the_results": {"notes": ["Aligned by the mean electrostatic potential, HSE06's valence-band top lies 0.73 eV below r²SCAN's, and its conduction-band bottom 0.38 eV above r²SCAN's, whose gap is 4.56 eV with the supercell's settings. These values leave out spin–orbit coupling, which narrows the ground state's gap by 0.03 eV. Unless it is said below, a deep level stays put while those edges move, so its depth changes by that edge's shift.", "The formation energies and levels are from single points in our DFT code with r²SCAN, at the same k-point, on the structures that VASP relaxed: the perfect cell's and the defect's at charges of +1, 0, −1, −2 and −3. The elements' energies are our DFT code's too, as the chemical potentials are. The structures, the spins, the orbitals that decide which states count and the relaxation that follows a capture are VASP's. So are r²SCAN's own gap and band edges above, and the energy by which the perfect crystal traps a carrier, which therefore compares only roughly with the energies here.", "The level (−1/−3) takes more than one electron at once (negative U), and there the charge −2 lies 0.43 eV higher.", "At a charge of +1, it has 6 O at 1.80 to 2.16 Å, where Ta had 6 O at 1.87 to 2.21 Å. At a charge of 0, with one unpaired electron and 82% of the atoms' spin on one W, it has 6 O at 1.85 to 2.21 Å, where Ta had 6 O at 1.87 to 2.21 Å. At a charge of −1, with two unpaired electrons and 84% of the atoms' spin on one W, it has 6 O at 1.95 to 2.23 Å, where Ta had 6 O at 1.87 to 2.21 Å. At a charge of −3, it has 6 O at 1.93 to 2.30 Å, where Ta had 6 O at 1.87 to 2.21 Å, and lies 0.4 Å off the site.", "At a charge of 0 the defect can capture a hole from the valence-band top, which frees 3.96 eV. The energy that the atoms then give to phonons is too sensitive to the small forces that were left on the initial structure, so it isn't given, and nor is what follows from it. Any error in HSE06's gap passes into these energies. The hole is taken from its band's edge, though by this method it first traps itself in this crystal, by 0.50 eV, which would lower the zero-phonon line by as much.", "Where W has a partly filled d or f shell, its levels are less sure, since r²SCAN misplaces such a shell. That near the conduction-band bottom, and at so high a charge, (−1/−3) may not lie in the gap at all, given the error of the correction for the cell's size.", "O₂ is taken as no richer than at 1000 K and 1 bar, and all else is at 0 K. With the Fermi level less than 3.55 eV above the valence-band top, or less than 0.46 eV below the conduction-band bottom, its energy is below zero, so it would form until it had pushed the Fermi level back.", "The level (−1/−3) lies inside r²SCAN's own conduction band, and would leave the gap if it moved with that edge to HSE06's. By this method, the last electron at a charge of −3 is bound hardly more deeply, if at all, than one that traps itself in the perfect crystal, which gains 0.49 eV with its self-interaction avoided. So it may belong or pass to the host, and that charge may not be stable. Each charge's spin was chosen in PBEsol, at a k-point that splits degenerate levels, so a higher one may be the true one. Only the nearest neighbours are listed, so longer bonds may be left out. In such a compound of Ta, HSE06's gap may be too wide as well as too narrow, and the levels' depths err with it. The edges' error also passes into the formation energies of charged states, and of those with a shallow or localised carrier."]}, "run_times": {"this_property": ["Our DFT code, r²SCAN single point, 7 runs: from 7 s (12 atoms, 72 k-points) to 55 s (72 atoms, 1 k-point, spin-polarised, charged cell) on 4 vCPUs, summing to 3.1 min.", "Our DFT code, HSE06 single point with band energies (12 atoms, 40 k-points, bands at 4 k-points): 84 s on 16 vCPUs (Intel Xeon).", "Our DFT code, r²SCAN single point with band energies (12 atoms, 126 k-points, bands at 4 k-points): 8 s on 4 vCPUs (AMD EPYC).", "Our DFT code, r²SCAN DFPT Γ-point phonons, permittivity and Born charges with their ground state (12 atoms, 72 k-points, further k-points of its own for the field's response): 16 s on 16 vCPUs (AMD EPYC).", "pydefect, finite-size charge corrections, 23 runs: 2 to 3 s each on 4 vCPUs, summing to 56 s.", "Its runs, timed or not, include those on the perfect crystal, and any on an element, but not those behind its hull of competing phases."]}}